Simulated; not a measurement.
{"formula": "Na5YbTaP4", "space_group": "Cc", "property": "Bader charges", "method": {"name": "r²SCAN, with Bader's analysis of the density", "program": "our DFT code", "known_error": "In our tests on over 100 crystals, our DFT code's and VASP's mean charges of an element differed by 0.01 e in the median, and by about 0.3 e at most, in perchlorates, where our DFT code's match a calculation with all the electrons."}, "notes": ["A Bader charge is not an oxidation state: in a salt it's usually smaller, and in an alloy it also counts how the atoms share the space.", "Our own script averages the atoms' charges, and gives any maximum of the density on a bond between two like atoms of a non-metal or metalloid to those atoms.", "The values leave out spin–orbit coupling.", "The remaining notes are on the crystal's structure and ground state.", "r²SCAN binds trivalent Yb too weakly, by about 0.6 eV for each Yb atom beyond its usual error, and divalent YbCl₂ by 0.4, in our tests against measurement.", "r²SCAN puts ytterbium's filled 4f states too high, so the real gap may be much wider than r²SCAN's.", "With spin–orbit coupling a gap in r²SCAN is usually too narrow, so it needn't be nearer the real one than the gap without."], "structure": {"cell": {"a": 9.169, "b": 15.988, "c": 7.126, "beta": 92.57}, "sites": [["Na", "4a", 0, 0.0342, 0], ["Na", "4a", 0.0096, 0.3595, 0.333], ["Na", "4a", 0.2261, 0.4306, 0.7947], ["Na", "4a", 0.2889, 0.0698, 0.3529], ["Na", "4a", 0.3009, 0.2651, 0.4971], ["Yb", "4a", 0.2063, 0.2362, 0.0071], ["Ta", "4a", 0.0056, 0.1664, 0.6092], ["P", "4a", -0.0013, 0.3071, 0.724], ["P", "4a", 0.0147, 0.1727, 0.2752], ["P", "4a", 0.2162, 0.0995, 0.7442], ["P", "4a", 0.2841, 0.3999, 0.19]], "relaxed_in": "r²SCAN", "starting_structure": "a guess, made by putting other elements into another crystal's structure, and relaxing or resizing it with learned potentials"}, "values": {"mean_charges_e": {"Na": 0.82, "Yb": 1.44, "Ta": 1.46, "P": -1.75}, "mean_basin_volumes_Å3": {"Na": 10.5, "Yb": 18.0, "Ta": 16.2, "P": 43.1}}, "ground_state": {"method": "r²SCAN", "program": "our DFT code", "energy_above_hull_meV_per_atom": 5, "magnetic_order": "none"}, "notes_on_the_results": {"notes": ["The remaining notes are on the crystal's structure and ground state.", "Spin–orbit coupling takes the ground state's density of states at the Fermi level from 0.00 to 0.94 per eV per atom."]}, "run_times": {"this_property": ["Our DFT code, r²SCAN single point with Bader charges (22 atoms, 80 k-points): 52 s on 16 vCPUs (Intel Xeon)."]}}